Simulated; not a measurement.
{"formula": "BaThBr6", "space_group": "Pmma", "property": "point defect", "of": {"defect": "Br vacancy", "site": ["Br", "2f", 0.25, 0.5, 0.0405]}, "method": {"name": "DD-RSH-CAM supercell at one k-point, with the atoms held where r²SCAN+rVV10 left them after a search in PBEsol, and corrected for its size", "program": "VASP 6.6.1, with our DFT code for the band gap and the permittivities, and pydefect 0.10.1 for the correction", "known_error": "Seven anion vacancies' levels were 0.2 eV from measured ones on average."}, "notes": ["The remaining notes are on the crystal's structure and ground state.", "The gap of a halide in r²SCAN+rVV10 is typically 25 to 35% too narrow, by our tests.", "With spin–orbit coupling a gap in r²SCAN+rVV10 is usually too narrow, so it needn't be nearer the real one than the gap without."], "caution": "Some of these results are doubtful; see the notes after them.", "values": {"host_band_gap_eV": 5.07, "stable_charges": [1, 0], "further_charges_may_be_stable": true, "transition_levels": [{"charges": "+1/0", "above_valence_band_eV": 4.55, "below_conduction_band_eV": 0.52}]}, "structure": {"cell": {"a": 9.434, "b": 4.545, "c": 11.584}, "sites": [["Ba", "2e", 0.25, 0, 0.2472], ["Th", "2f", 0.25, 0.5, 0.7682], ["Br", "2e", 0.25, 0, 0.5899], ["Br", "2f", 0.25, 0.5, 0.0405], ["Br", "4i", 0.0717, 0, 0.8622], ["Br", "4j", 0.0366, 0.5, 0.3497]], "relaxed_in": "r²SCAN+rVV10", "starting_structure": "a calculated one from the Materials Project"}, "ground_state": {"method": "r²SCAN+rVV10", "program": "our DFT code", "energy_above_hull_meV_per_atom": 45, "magnetic_order": "none"}, "notes_on_the_results": {"notes": ["Charges from +1 to −1 were calculated, in a supercell of 48 atoms whose images lie 10.5 Å apart. There, at one mean-value k-point, away from Γ, VASP relaxed seven defect structures with PBEsol, and then, with r²SCAN+rVV10, the best at each charge that the defect held. A relaxation stops, often at its first step in the second functional, once it is predicted to gain under 4 meV more in the first or 8 meV in the second, and that gain is counted. One that runs out of steps may have up to 50 meV left. The size correction (after Kumagai and Oba) uses a static permittivity of 7.4 to 14.3 by axis. Of three sites it is on the one that is lowest at a charge of +1, by 0.12 and 0.41 eV in PBEsol. Its other charges were started only there, and on another site its levels may differ. Of the four sites that Br has, only three were calculated.", "VASP then ran DD-RSH-CAM on three of the defect's structures and on the perfect cell, with the atoms held. Those are the states that were stable in r²SCAN or might become so, and the hybrid hasn't tested any other charge. The valence-band top is the perfect cell's highest level, moved by r²SCAN's step from its k-point to the true top, and the gap of 5.1 eV is DD-RSH-CAM's by our DFT code. These values leave out spin–orbit coupling, which narrows the ground state's gap by 0.17 eV. DD-RSH-CAM's share of exact exchange falls from 100% at short range to 24% at long range, which is the inverse of the crystal's electronic permittivity, and is half way between at 0.4 Å. Where a band edge is made of f levels, DD-RSH-CAM's gap can be far too wide. In our tests of CeO₂ and ThO₂, whose f shells are empty, it is 5.0 and 7.3 eV, where HSE06 gives 3.6 and 6.1.", "As the Fermi level rises through the gap, the defect's charge goes from +1 to 0. (+1/0) lies 4.55 eV above the valence-band top and 0.52 eV below the conduction-band bottom. No negative state was found to be stable in the gap (but no starting structure put a second electron into the first one's distortion).", "Counting from the valence-band top, the study from r²SCAN+rVV10's energies, in HSE06's gap of 4.0 eV, has (+1/0) at 3.22 eV. That puts (+1/0) 0.77 eV below HSE06's conduction-band bottom. That study's energy at a charge of 0 isn't plain r²SCAN's, whose self-interaction tends to spread a carrier. The trapped electron's energy is taken from its orbital, as calculated in the same structure without that carrier.", "At a charge of +1, its nearest Th (at first 3.15 Å away) moves about 0.5 Å outwards, its 2 nearest Ba (at first 3.30 Å away) move about 0.2 Å outwards, and its 4 nearest Br (at first 3.50 Å away) move about 0.2 Å inwards. At a charge of 0, with one unpaired electron and 77% of the atoms' spin on one Th, its nearest Th (at first 3.15 Å away) moves about 0.5 Å outwards, its 2 nearest Ba (at first 3.30 Å away) move about 0.25 Å outwards, and its 4 nearest Br (at first 3.50 Å away) move about 0.15 Å inwards.", "At a charge of 0, DD-RSH-CAM leaves a force of 0.7 eV/Å, net of any in the perfect cell, on an atom, so that state might gain up to some tenths of an eV by relaxing. With self-interaction taken out, the study in r²SCAN traps an electron 0.77 eV from the conduction-band bottom, at a charge of 0. Methods can differ by half an eV or more on such a carrier, even on one structure.", "Much of the conduction-band bottom lies on Th, whose 5f levels r²SCAN+rVV10 misplaces, so the defect's levels are less sure than usual."]}, "run_times": {"this_property": ["Our DFT code, r²SCAN DFPT permittivity and Born charges with their ground state (16 atoms, 20 k-points, further k-points of its own for the field's response): 22 s on 16 vCPUs (AMD EPYC).", "Our DFT code, RPA@r²SCAN dielectric matrix at one q-point with its ground state (16 atoms, 2 k-points, 2,072 empty bands, 150 eV screening cutoff): 2.1 min on 16 vCPUs (Intel Xeon).", "Our DFT code, DD-RSH-CAM single point (16 atoms, 20 k-points): 3.5 min on 16 vCPUs (Intel Xeon).", "Our DFT code, DD-RSH-CAM's screened stand-in single point with band energies (16 atoms, 20 k-points, bands at 2 k-points): 4.2 min on 16 vCPUs (Intel Xeon).", "Our DFT code, r²SCAN single point, 2 runs (16 atoms): 12 s (20 k-points) and 25 s (84 k-points) on 4 vCPUs (AMD EPYC).", "Our DFT code, r²SCAN single point with band energies, 2 runs (16 atoms, 20 k-points): 8 s (bands at 26 k-points) and 18 s (bands at 55 k-points) on 16 vCPUs (AMD EPYC).", "Our DFT code, HSE06 single point with band energies (16 atoms, 20 k-points, bands at 2 k-points): 3.4 min on 16 vCPUs (Intel Xeon).", "Our DFT code, r²SCAN single point with band energies (16 atoms, 63 k-points, bands at 4 k-points): 12 s on 4 vCPUs (Intel Xeon).", "Our DFT code, r²SCAN DFPT Γ-point phonons, permittivity and Born charges with their ground state (16 atoms, 20 k-points, further k-points of its own for the field's response): 46 s on 16 vCPUs (Intel Xeon).", "pydefect, finite-size charge corrections, 11 runs: 2 to 4 s each on 4 vCPUs, summing to 25 s.", "Its runs, timed or not, include those on the perfect crystal, and the semilocal search for the defect's structures."]}}